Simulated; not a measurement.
{"reaction": "[Fe(C₃H₄N₂)(H₂O)₅]²⁺ + C₃H₄N₂ ⇌ [Fe(C₃H₄N₂)₂(H₂O)₄]²⁺ + H₂O", "what": "Binding of C₃H₄N₂, to give Fe(II) with 2 × pyrazole, at a net charge of +2", "ligand": {"name": "pyrazole", "as_a_neutral_molecule": "C₃H₄N₂", "SMILES_without_its_movable_protons,_and_with_its_donors_numbered": "c1cc[n-:1][n:2]1"}, "about": "An equilibrium in water at 25 °C and infinite dilution, of the sort that decides what wet etches, cleans and polishes dissolve and keep in solution. A complex here has one central atom, and is given in its lowest form found, with whatever number of bound waters that has. Ions and ligands are crossed to fill series, so many of these species would really precipitate, polymerise or react further, or form too slowly to be seen, and none of that is considered.", "series": ["Binding of C₃H₄N₂, to give M(II) with 2 × pyrazole, at a net charge of +2", "Binding of L, with a charge of 0, to give Fe(II) with 2 × L, at a net charge of +2", "Binding of C₃H₄N₂, to give Fe(II) with n × pyrazole, at a net charge of +2"], "method": {"solvent": "There are two models of the water, both inside a continuum. The fuller one gives each solute 12 explicit outer waters, beyond any that are bound to its centre. The other has no outer waters. The continuum has no hydrogen bonds, and hydrates small or highly charged ions too weakly, so without outer waters a reaction that neutralises charge is often too favourable by many powers of ten.", "structures": "The learned potential OrbMol-v2, with a cheap continuum and corrections from DFT, searched the number of bound waters, the donors, the protons' places, the shape and the conformation. The lowest forms were then relaxed in B3LYP-D4 by PySCF, in C-PCM water with SMD's radii, with def2-SVP on H to F, def2-TZVP on heavier atoms (less the main groups' f functions), and diffuse functions on N, chalcogens and halogens. They were ranked by their free energy in ωB97M-V, the main method, less 8 kJ/mol for each bound water, which is our estimate of its gain from outer waters. The lowest was given outer waters, as were any close second and any likely form with one or two more bound waters, which may last only among outer ones. The lowest of those was then taken, by that method and the potential's vibrations, or by DFT's own where those were in doubt. It's used in every method. The model with no outer waters uses the form from which that cluster was begun, which needn't be its own lowest. Except under its clusters, a species is described below as it is with no outer waters.", "outer_waters": "The learned potential searched about 250 arrangements of the outer waters on that form, and B3LYP-D4 relaxed the whole of the likeliest cluster in which the solute keeps its protons and ligands. Its vibrations are from one-sided differences of DFT's forces, less the potential's estimate of their anharmonic error. A solute X has the chemical potential of X(H₂O)₁₂, less that of (H₂O)₁₂ at a twelfth of the liquid's concentration. One minimum so stands for the liquid's many arrangements. Bound waters may come off as it relaxes, which leaves more than 12 outer ones, and those further ones are subtracted at water's own chemical potential. The solute's conformation isn't searched again among the waters, so it may keep an inner hydrogen bond that they would really open. A free ligand, or an ion with only water's ligands, usually has the mean of two or three independent searches. Any CCSD(T) value with outer waters is ωB97M-V's, plus what CCSD(T) changes in the reaction without them, in which each proton is for this counted as H₃O⁺ less H₂O. There is none if a species has another form among the waters.", "free_energies": "All methods share the terms for nuclear motion: a rigid rotor with B3LYP-D4's unscaled harmonic vibrations, from differences of its forces, with Grimme's free-rotor entropy for modes under about 100 cm⁻¹. Small imaginary wavenumbers, which waters' nearly free turns often give, count as real. The terms include the spin's multiplicity and the symmetry number, which for a complex and its clusters is that of its donors on the nearest ideal polyhedron, halved if it's chiral and its ligand isn't. A linear complex has the whole molecule's, if that is larger. Other forms, conformers and orbital degeneracy aren't counted. Solutes are at 1 mol/L, and water is the pure liquid.", "energies": "Final energies are single points by PySCF, in the def2-TZVPD basis with density fitting, in SMD's continuum of water at 25 °C, with SMD18's radii for Br and I and at least 2 Å for each metal. Elements past Kr have def2's scalar-relativistic core potentials, and there is no other relativity, no spin–orbit coupling and no counterpoise correction. The second continuum is C-PCM, with 1.2 times the van der Waals radii (1.32 Å for H, and at least 2.4 Å for metals) and no surface tensions. The values in a vacuum are on the same structures. There most ions with two or more negative charges don't bind their last electrons, which only the basis holds in. Open shells are unrestricted. Several fillings of the centre's open shell were tried where its levels lie close.", "water": "With outer waters, a water molecule's chemical potential is the step from (H₂O)₁₂ to (H₂O)₁₃, by the means of about 16 searches of each. Without them, it's that of one molecule in the continuum, at 55.34 mol/L.", "properties": "Charges, spins and Wiberg's bond orders are of ωB97M-V's orbitals in SMD, in intrinsic atomic orbitals that are built on the free atoms' Hartree–Fock orbitals. The frontier levels are that calculation's too, where the lowest empty one is often a diffuse state, and the dipole is about the centre of mass.", "tests": "Of 464 species that were searched again with twice the starts, 13 came out over 14 kJ/mol lower with outer waters, which is 2.5 powers of ten in a constant, and 13 as much higher. The largest fall was 25 kJ/mol. Of 925 searches of outer waters on ions that had several, 1 ended over 25 kJ/mol above their middle one, or the lower of two. Such a stray is left out, but wouldn't be noticed in a complex with a ligand, which nearly always has only one. In 189 reactions with no outer waters, ωB97M-V/def2-QZVPPD was 2.9 kJ/mol from the main method on average (4.2% of their free energies' mean size). In 189 reactions with no outer waters, ωB97M-V by Psi4 was 0.9 kJ/mol from the main method on average (1.3% of their free energies' mean size).", "runs": "The runs below include those on rival forms, whose warnings needn't apply to the forms that are used."}, "results": [{"model": "with 12 outer waters", "equation": "[Fe(C₃H₄N₂)(H₂O)₅]²⁺ + C₃H₄N₂ ⇌ [Fe(C₃H₄N₂)₂(H₂O)₄]²⁺ + H₂O", "known_error": "Against 553 binding constants that were measured, or follow from measured constants, ωB97M-V's values with 12 outer waters were 2.5 powers of ten off on average (50% of their mean size), with a mean error of +1.8. The other methods' average misses were: PBE0-D3(BJ) 3.3, r²SCAN-D4 2.9, CCSD(T) 2.5 (on 131). Between like-charged cases that differ only in the ion or the ligand, the 2741 changes were off by 67% of their measured mean size, and 92% of the 1754 of a power of ten or more had the right sign. Within one oxidation state, the 2708 changes were off by 67% of their measured mean size, and 92% of the 1736 of a power of ten or more had the right sign. The check of ωB97M-V, whose marks were 2 powers of ten, 50% and 85%, was missed. For the 270 with a ligand that we class, like this one, as binding by one donor, the mean error was +0.3, with a standard deviation of 1.9. For the 78 with this case's charges, the mean error was +2.4, with a standard deviation of 1.8. For the 8 with this ion, the mean error was +4.6, with a standard deviation of 3.8. Too few have this ligand to give an error for those.", "scatter": "Independent searches of one solute's outer waters scatter by about 6 kJ/mol, which here is a standard deviation of about 1.5 in the value.", "log₁₀ K of binding": {"ωB97M-V": 0.8, "PBE0-D3(BJ)": -0.4, "r²SCAN-D4": -0.2}, "agreement": "The 3 methods differ in sign, and span 1.2. They share the structures and the model of the water, whose errors aren't in that spread."}, {"model": "with no outer waters", "equation": "[Fe(C₃H₄N₂)(H₂O)₅]²⁺ + C₃H₄N₂ ⇌ [Fe(C₃H₄N₂)₂(H₂O)₄]²⁺ + H₂O", "known_error": "Against 553 binding constants that were measured, or follow from measured constants, ωB97M-V's values with no outer waters were 9.3 powers of ten off on average (185% of their mean size), with a mean error of +9.3. The other methods' average misses were: PBE0-D3(BJ) 10.0, r²SCAN-D4 10.1, LC-ωPBE-D3(BJ) 10.4, CCSD(T) 9.1 (on 188). Between like-charged cases that differ only in the ion or the ligand, the 2741 changes were off by 121% of their measured mean size, and 93% of the 1754 of a power of ten or more had the right sign. Within one oxidation state, the 2708 changes were off by 120% of their measured mean size, and 93% of the 1736 of a power of ten or more had the right sign. The check of ωB97M-V, whose marks were 2 powers of ten, 50% and 85%, was missed. For the 270 with a ligand that we class, like this one, as binding by one donor, the mean error was +6.9, with a standard deviation of 5.1. For the 78 with this case's charges, the mean error was +4.3, with a standard deviation of 3.5. For the 8 with this ion, the mean error was +8.9, with a standard deviation of 8.7. Too few have this ligand to give an error for those.", "log₁₀ K of binding": {"ωB97M-V": -0.5, "PBE0-D3(BJ)": 0.2, "r²SCAN-D4": -0.3, "LC-ωPBE-D3(BJ)": 0.5}, "agreement": "The 4 methods differ in sign, and span 1.0. They share the structures and the model of the water, whose errors aren't in that spread.", "in_another_continuum": {"ωB97M-V in C-PCM": 0.2}}], "free_energy's_parts_kJ_per_mol": {"ωB97M-V energy in a vacuum": -85.3, "ωB97M-V SMD solvation": 60.4, "B3LYP-D4 nuclear motion, with spin and symmetry": 27.7, "total with no outer waters": 2.8, "ωB97M-V change to the model with outer waters": -7.2, "total with 12 outer waters": -4.3}, "species": [{"species": "[Fe(C₃H₄N₂)(H₂O)₅]²⁺", "spin": "quintet", "spins_tried": ["quintet"], "ωB97M-V_⟨S²⟩": 6.006, "coordination_number": 6, "shape": "octahedral", "opposite_each_other": ["H₂O and H₂O", "H₂O and H₂O", "H₂O and ring N of C₃H₄N₂"], "bonds_to_the_centre": [{"donor": "ring N of C₃H₄N₂", "B3LYP-D4_lengths_Å": [2.111], "ωB97M-V_bond_orders": [0.22]}, {"donor": "H₂O", "B3LYP-D4_lengths_Å": [2.15, 2.151, 2.158, 2.166, 2.247], "ωB97M-V_bond_orders": [0.16, 0.16, 0.15, 0.15, 0.12]}], "ωB97M-V_charges_e": {"Fe": 1.43, "C₃H₄N₂": 0.12, "H₂O, on average": 0.09}, "ωB97M-V_spin_on_the_centre": 3.79, "the_ligands'_movable_protons_are_on": {"ring N": 1}, "most_positive_proton": {"on": "O", "ωB97M-V_charge_e": 0.437, "B3LYP-D4_bond_length_Å": 0.971}, "ωB97M-V_levels_eV": {"highest filled": -8.914, "lowest empty": 0.374}, "ωB97M-V_dipole_D": 10.05, "ωB97M-V_SMD_solvation_energy_kJ_per_mol": -827.3, "B3LYP-D4_zero_point_energy_kJ_per_mol": 510.3, "symmetry_number": 4, "searched": {"relaxations by the learned potential": 528, "constitutions ranked by DFT": 27, "forms that DFT began to relax": 9}, "other_forms": [{"form": "[Fe(C₃H₄N₂)(H₂O)₄]²⁺", "spin": "quintet", "shape": "trigonal bipyramidal", "donors": {"ring N of C₃H₄N₂": 1, "H₂O": 4}, "the_ligands'_movable_protons_are_on": {"ring N": 1}, "free_energy_above_it_with_no_outer_waters_kJ_per_mol": {"ωB97M-V": 14.0, "PBE0-D3(BJ)": 10.3, "r²SCAN-D4": 13.5, "LC-ωPBE-D3(BJ)": 8.7}}], "its_clusters_with_outer_waters": [{"hydrogen_bonds_given_to_the_outer_waters": 10, "hydrogen_bonds_taken_from_them": 3, "ωB97M-V_charge_on_them_e": 0.49, "B3LYP-D4_bonds_to_the_centre_Å": {"ring N of C₃H₄N₂": [2.128], "H₂O": [2.158, 2.168, 2.183, 2.21, 2.215]}, "ωB97M-V_chemical_potential_less_that_with_no_outer_waters_kJ_per_mol": -19.3}]}, {"species": "C₃H₄N₂", "spin": "singlet", "the_ligands'_movable_protons_are_on": {"ring N": 1}, "most_positive_proton": {"on": "N", "ωB97M-V_charge_e": 0.366, "B3LYP-D4_bond_length_Å": 1.018}, "ωB97M-V_most_negative_donor's_charge_e": -0.34, "ωB97M-V_levels_eV": {"highest filled": -9.419, "lowest empty": 1.356}, "ωB97M-V_dipole_D": 3.29, "ωB97M-V_SMD_solvation_energy_kJ_per_mol": -28.4, "B3LYP-D4_zero_point_energy_kJ_per_mol": 186.8, "symmetry_number": 1, "searched": {"relaxations by the learned potential": 132, "constitutions ranked by DFT": 1, "forms that DFT began to relax": 1}, "its_clusters_with_outer_waters": [{"hydrogen_bonds_given_to_the_outer_waters": 1, "hydrogen_bonds_taken_from_them": 2, "ωB97M-V_charge_on_them_e": -0.06, "ωB97M-V_chemical_potential_less_that_with_no_outer_waters_kJ_per_mol": 16.0}, {"hydrogen_bonds_given_to_the_outer_waters": 1, "hydrogen_bonds_taken_from_them": 2, "ωB97M-V_charge_on_them_e": -0.07, "ωB97M-V_chemical_potential_less_that_with_no_outer_waters_kJ_per_mol": 16.1}, {"hydrogen_bonds_given_to_the_outer_waters": 1, "hydrogen_bonds_taken_from_them": 2, "ωB97M-V_charge_on_them_e": -0.06, "ωB97M-V_chemical_potential_less_that_with_no_outer_waters_kJ_per_mol": 13.5}]}, {"species": "[Fe(C₃H₄N₂)₂(H₂O)₄]²⁺", "spin": "quintet", "spins_tried": ["quintet"], "ωB97M-V_⟨S²⟩": 6.006, "coordination_number": 6, "shape": "octahedral", "opposite_each_other": ["H₂O and H₂O", "H₂O and H₂O", "ring N of C₃H₄N₂ and ring N of C₃H₄N₂"], "bonds_to_the_centre": [{"donor": "ring N of C₃H₄N₂", "B3LYP-D4_lengths_Å": [2.124, 2.124], "ωB97M-V_bond_orders": [0.22, 0.22]}, {"donor": "H₂O", "B3LYP-D4_lengths_Å": [2.175, 2.176, 2.229, 2.236], "ωB97M-V_bond_orders": [0.15, 0.15, 0.13, 0.13]}], "ωB97M-V_charges_e": {"Fe": 1.41, "C₃H₄N₂, on average": 0.12, "H₂O, on average": 0.09}, "ωB97M-V_spin_on_the_centre": 3.79, "the_ligands'_movable_protons_are_on": {"ring N": 2}, "most_positive_proton": {"on": "O", "ωB97M-V_charge_e": 0.435, "B3LYP-D4_bond_length_Å": 0.971}, "ωB97M-V_levels_eV": {"highest filled": -8.855, "lowest empty": 0.489}, "ωB97M-V_dipole_D": 3.29, "ωB97M-V_SMD_solvation_energy_kJ_per_mol": -764.5, "B3LYP-D4_zero_point_energy_kJ_per_mol": 640.8, "symmetry_number": 8, "searched": {"relaxations by the learned potential": 220, "constitutions ranked by DFT": 9, "forms that DFT began to relax": 9}, "other_forms": [{"form": "[Fe(C₃H₄N₂)₂(H₂O)₃]²⁺", "spin": "quintet", "shape": "trigonal bipyramidal", "donors": {"ring N of C₃H₄N₂": 2, "H₂O": 3}, "the_ligands'_movable_protons_are_on": {"ring N": 2}, "free_energy_above_it_with_no_outer_waters_kJ_per_mol": {"ωB97M-V": 5.5, "PBE0-D3(BJ)": 1.9, "r²SCAN-D4": 3.6, "LC-ωPBE-D3(BJ)": -0.3}}], "B3LYP-D4_harmonic_wavenumbers_cm⁻¹": "26 30 47 57 67 73 87 94 105 108 137 147 149 151 159 167 172 196 200 229 234 263 284 289 303 362 378 409 422 510 529 551 568 608 610 648 649 699 703 783 784 893 896 922 923 936 940 957 958 1055 1056 1068 1069 1141 1142 1198 1198 1291 1293 1391 1392 1438 1438 1515 1516 1562 1562 1577 1580 1580 1587 3261 3261 3269 3269 3280 3280 3557 3564 3747 3749 3755 3757 3824 3826 3832 3832", "B3LYP-D4_atoms_Å": "Fe 0.000 0.000 0.000; C -0.830 3.443 2.366; C -1.423 2.540 3.243; C -1.257 1.284 2.630; N -0.610 1.414 1.463; N -0.361 2.729 1.325; H -0.709 4.524 2.407; H -1.907 2.760 4.191; H -1.570 0.301 2.975; C 0.852 -3.471 -2.310; C 1.427 -2.580 -3.210; C 1.248 -1.314 -2.625; N 0.611 -1.426 -1.451; N 0.381 -2.741 -1.281; H 0.747 -4.554 -2.326; H 1.908 -2.815 -4.157; H 1.546 -0.334 -2.994; O 1.966 -0.048 0.932; O 0.602 1.753 -1.238; O -1.988 -0.018 -0.882; O -0.602 -1.754 1.248; H 0.129 3.056 0.492; H -0.099 -3.053 -0.437; H 2.702 -0.316 0.358; H 2.266 0.759 1.382; H 1.410 1.654 -1.767; H -0.076 2.061 -1.862; H -2.546 0.751 -0.681; H -2.042 -0.136 -1.844; H 0.041 -1.999 1.933; H -1.450 -1.673 1.713", "its_clusters_with_outer_waters": [{"hydrogen_bonds_given_to_the_outer_waters": 9, "hydrogen_bonds_taken_from_them": 3, "ωB97M-V_charge_on_them_e": 0.43, "B3LYP-D4_bonds_to_the_centre_Å": {"ring N of C₃H₄N₂": [2.138, 2.148], "H₂O": [2.184, 2.193, 2.196, 2.223]}, "ωB97M-V_chemical_potential_less_that_with_no_outer_waters_kJ_per_mol": -20.3}], "the_first_cluster's_B3LYP-D4_atoms_Å": "Fe 0.000 0.000 0.000; C -0.059 3.164 2.898; C -1.046 2.392 3.503; C -1.132 1.236 2.705; N -0.262 1.301 1.689; N 0.378 2.478 1.824; H 0.360 4.136 3.152; H -1.620 2.632 4.394; H -1.779 0.369 2.812; C 0.512 -3.388 -2.526; C 0.909 -2.471 -3.495; C 0.810 -1.217 -2.863; N 0.381 -1.360 -1.605; N 0.204 -2.679 -1.421; H 0.431 -4.473 -2.540; H 1.225 -2.683 -4.513; H 1.026 -0.226 -3.255; O 2.151 -0.027 0.446; O 0.015 1.771 -1.278; O -2.167 -0.052 -0.328; O -0.153 -1.809 1.283; H 1.113 2.741 1.152; H -0.075 -3.008 -0.496; H 2.655 -0.698 -0.084; H 2.249 -0.325 1.380; H 0.880 2.235 -1.193; H -0.228 1.676 -2.232; H -2.500 0.874 -0.289; H -2.369 -0.374 -1.246; H 0.487 -1.741 2.026; H -1.061 -1.882 1.658; O -1.166 1.445 -3.689; H -0.803 1.622 -4.570; H -1.954 2.044 -3.581; O -4.991 0.578 -3.306; H -5.579 0.417 -2.554; H -4.229 -0.030 -3.171; O 3.623 -3.282 1.592; H 3.182 -4.138 1.489; H 3.629 -2.884 0.688; O -2.457 2.701 -0.443; H -2.522 3.262 0.344; H -1.496 2.608 -0.634; O -3.392 2.856 -3.073; H -3.178 2.918 -2.116; H -4.041 2.116 -3.134; O -2.848 -1.714 1.774; H -3.335 -2.497 1.476; H -2.793 -1.126 0.986; O 2.090 -1.406 2.817; H 2.680 -2.141 2.508; H 2.316 -1.235 3.743; O -2.597 -0.753 -2.908; H -1.988 -0.088 -3.313; H -2.276 -1.621 -3.194; O 3.610 -1.927 -0.820; H 3.231 -2.353 -1.604; H 4.494 -1.578 -1.100; O 4.674 3.995 -0.888; H 5.026 3.775 -1.766; H 5.402 3.796 -0.279; O 2.352 2.639 -0.264; H 2.573 1.712 -0.030; H 3.196 3.095 -0.488; O 6.046 -0.875 -1.438; H 6.761 -1.532 -1.443; H 6.099 -0.451 -2.309"}], "run_times": ["a search by a learned potential (OrbMol-v2, with a cheap continuum), with single points by B3LYP-D4 in C-PCM water in PySCF, 3 runs (3 to 28 atoms): 18 to 736 s each on 8 vCPUs (AMD EPYC).", "relaxation of the likeliest forms by B3LYP-D4 in C-PCM water, in PySCF, 3 runs (28 to 31 atoms): 494 to 4,488 s each on 16 vCPUs (AMD EPYC).", "a search by a learned potential (OrbMol-v2, with a cheap continuum), with single points and forces by B3LYP-D4 in C-PCM water in PySCF, 2 runs (28 atoms): 971 to 1,371 s each on 8 vCPUs (AMD EPYC, Intel Xeon).", "relaxation of the likeliest forms by B3LYP-D4 in C-PCM water, in PySCF, 2 runs (3 to 9 atoms): 17 to 26 s each on 4 vCPUs (AMD EPYC).", "vibrations by B3LYP-D4 in C-PCM water, in PySCF, 2 runs (3 to 9 atoms): 5 to 80 s each on 4 vCPUs (AMD EPYC, Intel Xeon).", "def2-TZVPD single points in PySCF, in four functionals in SMD water, and in ωB97M-V also in C-PCM and a vacuum, 6 runs (3 to 28 atoms): 11 to 1,313 s each on 4 vCPUs (AMD EPYC, Intel Xeon).", "vibrations by B3LYP-D4 in C-PCM water, in PySCF, 2 runs (22 to 25 atoms): 581 to 1,111 s each on 16 vCPUs (AMD EPYC).", "a search of outer waters by a learned potential (OrbMol-v2, with a cheap continuum), 5 runs (45 to 67 atoms): 712 to 2,034 s each on 32 vCPUs (AMD EPYC, Intel Xeon).", "relaxation with outer waters by B3LYP-D4 in C-PCM water, in PySCF, 2 runs (61 to 67 atoms): 2,304 to 7,535 s each on 32 vCPUs (AMD EPYC).", "vibrations with outer waters by B3LYP-D4 in C-PCM water, in PySCF, 14 runs (45 to 67 atoms): 1,292 to 5,676 s each on 32 vCPUs (AMD EPYC, Intel Xeon).", "def2-TZVPD single points in PySCF, in three functionals in SMD water, 2 runs (61 to 67 atoms): 1,488 to 1,762 s each on 32 vCPUs (AMD EPYC).", "relaxation with outer waters by B3LYP-D4 in C-PCM water, in PySCF, 3 runs (45 atoms): 387 to 581 s each on 16 vCPUs (AMD EPYC).", "def2-TZVPD single points in PySCF, in three functionals in SMD water, 3 runs (45 atoms): 629 to 768 s each on 16 vCPUs (AMD EPYC).", "a search by a learned potential (OrbMol-v2, with a cheap continuum), with single points and forces by B3LYP-D4 in C-PCM water in PySCF (34 atoms): 1,072 s on 16 vCPUs (AMD EPYC).", "def2-TZVPD single points in PySCF, in four functionals in SMD water, and in ωB97M-V also in C-PCM and a vacuum, 5 runs (28 to 31 atoms): 877 to 1,381 s each on 8 vCPUs (AMD EPYC, Intel Xeon).", "vibrations by B3LYP-D4 in C-PCM water, in PySCF, 3 runs (28 to 31 atoms): 921 to 1,587 s each on 32 vCPUs (AMD EPYC, Intel Xeon)."]}